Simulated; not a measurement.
{"formula": "Sr2PtGe3", "space_group": "Pmm2", "property": "orbital make-up of the electronic states", "method": {"name": "r²SCAN, with Löwdin's projections of the states", "program": "our DFT code", "known_error": "In our tests on 61 crystals, our DFT code and VASP agreed within 0.05 eV on a centre and 1 point on a share nine times in ten, but another choice of orbitals often changes a share by 10 to 60% of itself, and typically moves a centre by 0.1 eV, or by 0.3 for an early metal's d and 0.7 for a metal's p."}, "notes": ["Our DFT code projects the states on free atoms' orbitals, made orthogonal by Löwdin's method, and our own script averages over energy, so counts and shares are approximate.", "A shell's centre is the mean energy of the middle 80% of its filled states, over all its element's atoms, and its marks are the means around their 10% and 90% points. Its count includes its share of the bonds, so a formally empty shell has one too.", "Energies are from the Fermi level, and states are counted down to −12 eV, or −17 for Ge 4s and Ge 4p. A shell may have gaps between its marks, so its centre is a mean and needn't be a level. Weight in a distant band can pull a mark far out, and the centre too.", "Densities of states are of both spins, and are converged to about 5%, except beside narrow peaks and in dips. Those at the Fermi level are averaged over about 0.1 eV, so beside a steep edge they take in its tail.", "The rest of the states lies in shells that aren't named, such as most elements' outer s, or in no orbital, as between the atoms. Most metals' empty p shells aren't projected on, so their neighbours' counts and shares take in part of that weight.", "The empty d shell of Sr is projected on for the shares, and not for the counts.", "The d shell of Sr is wide enough to take in part of the neighbours' states, so its weight at the Fermi level can be too high.", "These states are calculated without spin–orbit coupling, which would split Pt 5d."], "values": {"filled_shells": {"Pt 5d": {"electrons_per_atom": 9.2, "centre_eV": -3.42, "lower_mark_eV": -4.8, "upper_mark_eV": -1.8}, "Ge 4s": {"electrons_per_atom": 1.5, "centre_eV": -8.83, "lower_mark_eV": -11.0, "upper_mark_eV": -3.5}, "Ge 4p": {"electrons_per_atom": 3.2, "centre_eV": -2.95, "lower_mark_eV": -6.9, "upper_mark_eV": -0.7}}, "states_at_the_fermi_level_per_eV_per_atom": 0.34, "mean_states_per_eV_per_atom_in_ranges_from_the_fermi_level": {"−1.5 to 0 eV": 0.44, "−0.3 to 0 eV": 0.38, "0 to 0.3 eV": 0.34, "0 to 1.5 eV": 0.38}, "shares_at_the_fermi_level_percent": {"Ge 4p": 47, "Sr 4d": 31, "Pt 5d": 15, "Ge 4s": 2, "the rest": 6}, "states_at_the_fermi_level_per_eV_per_atom_of_its_element": {"Sr 4d": 0.32, "Pt 5d": 0.3, "Ge 4s": 0.014, "Ge 4p": 0.32}}, "structure": {"cell": {"a": 4.249, "b": 4.664, "c": 7.493}, "sites": [["Sr", "1a", 0, 0, 0], ["Sr", "1c", 0.5, 0, 0.4887], ["Pt", "1b", 0, 0.5, 0.3237], ["Ge", "1b", 0, 0.5, 0.6496], ["Ge", "1d", 0.5, 0.5, 0.1691], ["Ge", "1d", 0.5, 0.5, 0.8358]], "relaxed_in": "r²SCAN", "starting_structure": "a calculated one, made by putting other elements into a structure from the Materials Project or the Crystallography Open Database and relaxing it with the learned potential PET-OMat"}, "ground_state": {"method": "r²SCAN", "program": "our DFT code", "energy_above_hull_meV_per_atom": 30, "magnetic_order": "none"}, "notes_on_the_results": {"notes": ["Within 1.5 eV of the Fermi level the density of states, per eV and atom and averaged over about 0.1 eV, is highest (0.56) at −1.35 eV. Within 1.5 eV of the Fermi level it is lowest (0.30) at +0.40 eV.", "The remaining notes are on the crystal's structure and ground state.", "The crystal lies 30 meV per atom above another structure of this formula, one from Alexandria in space group Fmmm."]}, "run_times": {"this_property": ["Our DFT code, r²SCAN single point with density of states, 2 runs (6 atoms, 360 k-points, 2,016-point k-mesh for the density of states): 30 to 37 s each on 16 vCPUs (AMD EPYC).", "Of these, the runs added for the analysis of the shells (methods run: r²SCAN) used 8.0 vCPU-minutes.", "Of these, the runs added for the analysis of the Fermi level (methods run: r²SCAN) used 9.9 vCPU-minutes.", "A calculation may also rest on runs that weren't added for it."]}}